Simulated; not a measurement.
{"formula": "CuAsS", "space_group": "Pnma", "property": "Seebeck coefficient against doping and temperature", "of": {"carriers": "holes"}, "method": {"name": "Boltzmann equation at a constant relaxation time, on r²SCAN's bands with spin–orbit coupling", "program": "The DFT code and BoltzTraP2 26.3.1", "known_error": "In our tests on six undoped semimetals at 300 K, it had the wrong sign in four, and missed the measured coefficients by 9 to 177 μV/K. In our tests on 18 doped crystals with gaps under 1 eV in r²SCAN, it missed 76 measured coefficients by 24 μV/K in the median, and nine in ten by under 100. Our checks add no k-points between the lines that a note describes, so a value can occasionally be off by several times what they show, above all where many bands cross near an edge, as in a supercell."}, "notes": ["Each mass is that of one parabolic band with as many holes and the same conductivity or Seebeck coefficient. Those are of the holes alone, and count the undoped crystal's own among them.", "The values without an axis are for grains of all orientations side by side.", "While one sign of carrier conducts, the coefficient depends on how the relaxation time changes with energy, and not on its length. The second set of values has scattering in proportion to the density of states, which in doped crystals missed measurements by more, nearly always falling short, and sometimes had the wrong sign. Among undoped semimetals it had the measured sign in CoSi, NbP, NbAs and TaAs, but on r²SCAN's bands not in Fe₂VAl.", "Doping only moves the Fermi level in the static crystal's bands, which is crude at 10²¹ per cm³. Phonon drag and polarons are left out, and whether the crystal can be so doped or so heated isn't calculated.", "The remaining notes are on the crystal's structure and ground state.", "r²SCAN puts Cu's and Ag's filled d levels too high, so such a compound's gap is typically 0.6 to 1.1 eV too narrow, and can close."], "caution": "Some of these results are doubtful; see the notes after them.", "values": {"net_doping_per_cm3": [1e+18, 1e+19, 1e+20, 1e+21], "seebeck_coefficient_microvolt_per_K": {"300 K": [-46, 26, 83, 41], "600 K": [-64, -41, 106, 79], "900 K": [-57, -47, 49, 110]}, "seebeck_coefficient_with_scattering_by_density_of_states_microvolt_per_K": {"300 K": [7, 28, 26, 8], "600 K": [3, 9, 38, 21], "900 K": [-12, -9, 18, 34]}, "seebeck_coefficient_by_axis_microvolt_per_K": {"a": {"300 K": [-75, 7, 107, 53], "600 K": [8, 32, 167, null], "900 K": [null, null, 171, null]}, "b": {"300 K": [-60, 10, 68, 33], "600 K": [-115, -95, 64, 67], "900 K": [-132, -124, -35, 95]}, "c": {"300 K": [23, 88, 98, 39], "600 K": [61, 80, 148, 77], "900 K": [93, 101, 148, 111]}}, "conductivity_over_relaxation_time_1e18_per_ohm_m_s": {"300 K": [1.4, 1.5, 5.3, 38], "600 K": [4.4, 4.3, 5.9, 38], "900 K": [8.8, 8.7, 9.0, 37]}, "conductivity_over_relaxation_time_by_axis_1e18_per_ohm_m_s": {"a": {"300 K": [0.58, 0.55, 2.4, 36], "600 K": [1.8, 1.8, 3.0, null], "900 K": [3.8, 3.8, 4.9, null]}, "b": {"300 K": [2.9, 3.0, 8.9, 44], "600 K": [8.7, 8.4, 9.5, 44], "900 K": [18, 17, 15, 43]}, "c": {"300 K": [0.82, 0.94, 4.7, 35], "600 K": [2.6, 2.6, 5.1, 35], "900 K": [5.0, 5.1, 6.7, 35]}}, "undoped_seebeck_coefficient_microvolt_per_K": {"300 K": -55, "600 K": -66, "900 K": -58}, "undoped_seebeck_coefficient_with_scattering_by_density_of_states_microvolt_per_K": {"300 K": 4, "600 K": 2, "900 K": -12}, "undoped_seebeck_coefficient_by_axis_microvolt_per_K": {"a": {"300 K": -83, "600 K": 5, "900 K": null}, "b": {"300 K": -68, "600 K": -117, "900 K": -132}, "c": {"300 K": 15, "600 K": 59, "900 K": 93}}, "undoped_conductivity_over_relaxation_time_1e18_per_ohm_m_s": {"300 K": 1.5, "600 K": 4.4, "900 K": 8.8}, "undoped_conductivity_over_relaxation_time_by_axis_1e18_per_ohm_m_s": {"a": {"300 K": 0.59, "600 K": 1.8, "900 K": 3.8}, "b": {"300 K": 3.0, "600 K": 8.8, "900 K": 18}, "c": {"300 K": 0.82, "600 K": 2.5, "900 K": 5.0}}, "undoped_carriers_of_each_sign_per_cm3": {"300 K": 9.2e+18, "600 K": 3.5e+19, "900 K": 8e+19}, "fermi_level_below_the_valence_band_top_eV": {"300 K": [0.01, 0.03, 0.13, 0.39], "600 K": [0.03, 0.03, 0.11, 0.37], "900 K": [0.04, 0.04, 0.09, 0.35]}, "conductivity_mass_in_electron_masses": {"300 K": [0.39, 0.41, 0.53, 0.73], "600 K": [0.52, 0.52, 0.57, 0.74], "900 K": [0.61, 0.61, 0.63, 0.76]}, "seebeck_mass_in_electron_masses": {"300 K": [0.46, 0.47, 0.63, 1.4], "600 K": [0.65, 0.65, 0.76, 1.4], "900 K": [0.87, 0.88, 0.94, 1.4]}, "highest_power_factor_over_relaxation_time_1e10_W_per_m_K2_s": {"300 K": 6.5, "600 K": 24, "900 K": 45}, "doping_at_that_power_factor_per_cm3": {"300 K": 1e+21, "600 K": 1e+21, "900 K": 1e+21}, "seebeck_coefficient_at_that_power_factor_microvolt_per_K": {"300 K": 41, "600 K": 79, "900 K": 110}, "with_a_coefficient_of_at_least_100_microvolt_per_K": {"highest_power_factor_over_relaxation_time_1e10_W_per_m_K2_s": {"600 K": 20}, "doping_at_that_power_factor_per_cm3": {"600 K": 5e+20}, "seebeck_coefficient_at_that_power_factor_microvolt_per_K": {"600 K": 100}}, "overlap_of_these_bands_eV": 0.01}, "structure": {"cell": {"a": 11.339, "b": 3.77, "c": 5.41}, "sites": [["Cu", "4c", 0.1741, 0.25, 0.0671], ["As", "4c", 0.0134, 0.25, 0.3486], ["S", "4c", 0.3317, 0.25, 0.3272]], "relaxed_in": "r²SCAN", "starting_structure": "a measured one from the Crystallography Open Database"}, "ground_state": {"method": "r²SCAN", "program": "dft", "energy_above_hull_meV_per_atom": 0, "magnetic_order": "none"}, "notes_on_the_results": {"notes": ["The undoped crystal's own electrons and holes change the coefficient by 10 μV/K or more up to 10¹⁹ per cm³ at 300 K, up to 10²⁰ at 600 K and up to 10²⁰ at 900 K, and the second set's often at heavier doping and lower temperature too. Those values, of which some even have their sign reversed, hang on the overlap, and on giving electrons and holes the same relaxation time. r²SCAN can close a real gap. HSE06 gives these bands a gap of 0.57 eV.", "The bands have an overlap of 0.01 eV, against a gap or overlap of under 0.05 eV without spin–orbit coupling. A narrow gap or an overlap can change much with the method, and these results with it.", "Within 0.3 eV of their top, the valence bands have maxima at Γ (one valley) and at Γ (one valley, 0.15 eV lower).", "The sums count the calculated bands' states within 1.2 eV of the band edges, with BoltzTraP2's limit on the Fermi function's argument (fd._FD_XMAX) set to 60. For the second set, our script finds the mean squared velocity at each energy in bins of 0.005 meV, on up to eight randomly shifted k-meshes.", "BoltzTraP2 interpolated the bands from 406 k-points that symmetry leaves distinct, and misses further points near the edges by about 4 meV. The crystal's lattice planes lie up to 11.3 Å apart, so each k-point near a band edge was put on a line of 12 across the zone, at right angles to those planes. As a check, the sums were repeated with lines of half as many, and with a Fourier series that is smoother from one line to the next, and on a coarser mesh of the interpolated bands, each time with other random shifts. That changes the given tables of Seebeck coefficients and conductivities by 5% or less, with a coefficient's size taken as at least 86 μV/K and at most 500. Any that it changes by over 5%, or doesn't give, is null, as is an axis's coefficient wherever its conductivity is. So is any mass or power factor that rests on one, or itself changes by over 10%, or whose best doping isn't settled.", "If the real crystal has a gap, even HSE06 may leave it too narrow or closed, since the structure was relaxed without one, which can move the bonds that set it.", "The undoped values hang on the overlap, and the coefficient above all on the assumption that electrons and holes have the same relaxation time. At 300 and 600 K the two sets disagree even in its sign, so the bands alone don't settle it.", "The highest power factor is sought among the dopings of 10¹⁷ to 10²¹ per cm³ that give the coefficient the carriers' own sign, and leave the Fermi level within 0.5 eV of the overlap. At 300, 600 and 900 K it is still rising at one of those limits. At 300 and 600 K its coefficient is under 100 μV/K in size, so the carriers' own conduction of heat would leave a poor thermoelectric."]}, "run_times": {"this_property": ["r²SCAN+SOC single point with band energies, 5 runs (12 atoms, 216 k-points): from 43 s (bands at 4 k-points) to 6.3 min (bands at 176 k-points) on 16 vCPUs, summing to 16 min.", "BoltzTraP2, band interpolation and Boltzmann transport, 4 runs (12 atoms, 9 bands): from 17 s to 34 s (both of those: 406 irreducible k-points) on 4 vCPUs (AMD EPYC), summing to 1.7 min.", "BoltzTraP2, band interpolation and search for valleys (12 atoms, 9 bands, 236 irreducible k-points): 8 s on 4 vCPUs (AMD EPYC).", "Together these used 4.3 vCPU-hours."]}}